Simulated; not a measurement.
{"formula": "PdAuF6", "space_group": "P2_1/c", "property": "electric field gradients and quadrupole couplings", "method": {"name": "r²SCAN", "program": "dft", "known_error": "These runs use the DFT code's usual PAW data, as the ground state did."}, "notes": ["The gradients are for atoms at rest. Vzz is the tensor's principal value of largest size. A coupling is the size of eQVzz/h, for the isotope's tabulated quadrupole moment Q (Stone, IAEA, INDC(NDS)-0833, 2021). A site's number counts its element's sites in the structure's order.", "Spin–orbit coupling is left out, which can move the gradients at and beside Au. In our tests it moved some heavy elements' by next to nothing, and Bi's in Bi₂Se₃ by over half.", "The gradients are those of the magnetic state, whose order, uneven filling of the orbitals or slight distortion can give a site a gradient or an asymmetry that the structure's symmetry forbids. Where it makes a site's atoms differ, the largest is given. An NQR line leaves out the hyperfine field of that order, which would split it.", "The remaining notes are on the crystal's structure and ground state.", "With spin–orbit coupling a gap in r²SCAN is usually too narrow, so it needn't be nearer the real one than the gap without.", "r²SCAN can choose the wrong magnetic order, or give one to a crystal that really has none."], "caution": "The crystal's structure or ground state is in some doubt; see the notes after the results.", "structure": {"cell": {"a": 5.004, "b": 5.405, "c": 10.248, "beta": 125.36}, "sites": [["Pd", "2a", 0, 0, 0], ["Au", "2d", 0.5, 0, 0.5], ["F", "4e", 0.0678, 0.0529, 0.2017], ["F", "4e", 0.2451, 0.692, 0.0773], ["F", "4e", 0.4054, 0.176, 0.078]], "relaxed_in": "r²SCAN", "starting_structure": "a calculated one from the Alexandria database"}, "values": {"sites": {"Pd": {"Vzz_1e21_V_per_m2": null}, "Au": {"Vzz_1e21_V_per_m2": -29.5, "asymmetry": 0.14, "Vzz_axis": "at 84° to its shortest bond (to F)", "isotope": "197Au", "quadrupole_coupling_size_MHz": 391, "highest_NQR_line_MHz": 196}, "F1": {"Vzz_1e21_V_per_m2": 24.4, "asymmetry": 0.09}, "F2": {"Vzz_1e21_V_per_m2": 21.0, "asymmetry": 0.55}, "F3": {"Vzz_1e21_V_per_m2": 21.7, "asymmetry": 0.54}}}, "ground_state": {"method": "r²SCAN", "program": "dft", "energy_above_hull_meV_per_atom": 60, "magnetic_order": "antiferromagnetic"}, "notes_on_the_results": {"notes": ["In 10²¹ V/m², Vzz comes out as −9.46 (asymmetry 0.12) at Pd. That isn't given as a value, since it's what is left of large parts that cancel, on which our codes have disagreed.", "Among the atoms of Au, Vzz lies along 2 different directions.", "By Löwdin's projections in the DFT code, Au's d orbitals hold 9.13 electrons, and dxy + dx²−y² − (dxz + dyz)/2 − dz² is −0.60, with z along the axis of Vzz. These counts move charge from anions to cations, so they compare only between sites with like neighbours, and to about 0.03 electron. A positive imbalance makes Vzz more positive, but uneven p orbitals, which aren't counted, often outweigh it.", "The gradient at Au is less sure than the known error says. Those of linear gold(I) were 11 to 38% too small, and those of square-planar gold(III) up to 1.9 mm/s off, most of all where the measured one is near zero.", "The remaining notes are on the crystal's structure and ground state.", "Another structure of this formula, one built by analogy with a form of AgPdF₆, in space group P-1, lies 6 meV per atom below the crystal.", "Without a U, the gap in r²SCAN of a compound with moments on an open d shell can be several times too narrow."]}, "run_times": {"this_property": ["r²SCAN single point with electric field gradients (16 atoms, 180 k-points, spin-polarised): 2.0 min on 4 vCPUs (Intel Xeon).", "r²SCAN single point (16 atoms, 180 k-points, spin-polarised): 44 s on 16 vCPUs (AMD EPYC).", "Together these used 20 vCPU-minutes."]}}